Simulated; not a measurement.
{"formula": "PtGa2", "space_group": "Fm-3m", "property": "surface energy and work function", "of": {"face": "(1 0 0)", "termination": "half a plane of Pt, with 2 Ga at 1.48 Å beneath it as cut"}, "method": {"name": "r²SCAN on a slab", "program": "dft", "known_error": "In our r²SCAN tests, work functions were 0.2 eV too low on average and up to 0.7 (37 faces of 16 crystals), and five elements' mean surface energies within 21% of measurement; compounds' are untested."}, "notes": ["The surface stress is rough: in our test on one face of a metal, it went from 0.8 to 1.9 N/m with the mesh and the thickness.", "The cut leaves half of one plane on each side, and a face that ends in a whole plane can have very different values.", "The cut breaks 22.7 Pt–Ga (2.57 Å) and 11.4 Ga–Ga (2.97 Å) bonds per nm², for the two new faces together.", "The slab is bare and stoichiometric. A learned potential (PET-OMat) chose its cut and starting positions, from which r²SCAN relaxed it. A reconstruction may have been missed, and no other thickness was tried.", "The values leave out spin–orbit coupling."], "values": {"surface_energy_J_per_m2": 1.49, "work_function_eV": 4.76, "tensile_surface_stress_averaged_over_directions_N_per_m": 0.7, "outer_atoms_move_out_from_slab_middle_A": {"Pt": -0.39}}, "structure": {"cell": {"a": 5.935}, "sites": [["Pt", "4a", 0, 0, 0], ["Ga", "8c", 0.25, 0.25, 0.25]], "relaxed_in": "r²SCAN", "starting_structure": "a measured one from the Crystallography Open Database", "slab": {"atoms": 30, "thickness_A": 14.8, "surface_cell": {"a": 5.93, "b": 5.93, "gamma": 90.0}}}, "ground_state": {"method": "r²SCAN", "program": "dft", "energy_above_hull_meV_per_atom": 0, "magnetic_order": "none"}, "notes_on_the_results": {"notes": ["Another cut of this face gives 1.41 J/m², as the mean of its two sides.", "Another cut of this face gives 1.36 J/m²."]}, "run_times": {"this_property": ["The learned potential PET-OMat, first guess at the structure, which DFT may not use (3 atoms): 11 s on 4 vCPUs (Intel Xeon).", "The learned potential PET-OMat, screening and relaxations of candidate slabs, 3 runs (at most 112 atoms): from 26 s (1 face) to 95 s (7 faces) on 16 vCPUs, summing to 2.5 min.", "r²SCAN relaxation in a fixed cell (15 atoms, 81 k-points, cell with vacuum, 5 steps): 14 s on 4 vCPUs (Intel Xeon 6975P-C).", "r²SCAN relaxation in a fixed cell, 5 runs (cell with vacuum): from 21 s (21 atoms, 63 k-points, 4 steps) to 85 s (42 atoms, 36 k-points, 6 steps) on 16 vCPUs (AMD EPYC), summing to 3.7 min.", "r²SCAN single point, 5 runs: from 12 s (15 atoms, 169 k-points, cell with vacuum) to 74 s (6 atoms, 2,002 k-points) on 4 vCPUs, summing to 3.4 min.", "r²SCAN single point, 6 runs: from 25 s (21 atoms, 130 k-points, cell with vacuum) to 64 s (42 atoms, 65 k-points, cell with vacuum) on 16 vCPUs (AMD EPYC), summing to 4.5 min.", "Together these used 3.1 vCPU-hours.", "These runs were for 6 cuts of its faces together."]}}